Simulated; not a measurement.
{"formula": "InP", "space_group": "F-43m", "property": "sound speeds, the Debye temperature, and rough estimates of the thermal conductivity", "method": {"name": "Christoffel's equation for sound, starting from the crystal as relaxed in optB88-vdW", "program": "VASP 6.6.1", "run_in": "optB88-vdW", "by_quantity": ["Debye temperature, longitudinal speed of sound, transverse speed of sound: optB88-vdW, from the elastic constants"], "in_general": "The elastic constants, from strained cells in the ground state's own method, give the speeds and the Debye temperature. Cahill's model gives the conductivity of a glass, and Slack's formula a rough one for the crystal, with no scattering calculated and the anharmonicity guessed from Poisson's ratio. In our test on 51 measured crystals, with r²SCAN's elastic constants, Slack's was typically off by a factor of 2.6, either way. The ground state's own program gives the stresses. Our own scripts fit the elastic constants to them, and apply the published formulas."}, "structure": {"cell": {"a": 5.95}, "sites": [["In", "4a", 0, 0, 0], ["P", "4c", 0.25, 0.25, 0.25]], "relaxed_in": "optB88-vdW", "starting_structure": "a measured one from the Crystallography Open Database"}, "values": {"longitudinal_sound_speed_of_a_polycrystal_in_km/s": 4.67, "shear_sound_speed_of_a_polycrystal_in_km/s": 2.56, "Debye_mean_of_the_sound_speeds_in_km/s": 2.83, "highest_sound_speed_in_any_direction_in_km/s": 4.97, "lowest_sound_speed_in_any_direction_in_km/s": 2.06, "acoustic_impedance_of_a_polycrystal_in_MRayl": 21.5, "Debye_temperature_from_the_elastic_constants_in_K": 283, "least_lattice_thermal_conductivity_at_300_K_by_Cahill's_model_in_W/(m_K)": 0.58, "lattice_thermal_conductivity_at_300_K_by_Slack's_formula_in_W/(m_K)": 11.3}, "notes_on_the_results": {"notes": ["Sound, from the elastic constants by VASP's optB88-vdW: in a polycrystal 4.67 km/s lengthwise and 2.56 in shear, from a bulk modulus of 60.2 GPa, a shear modulus of 30.1 GPa and a density of 4.60 g/cm³. Its acoustic impedance is 21.5 MRayl.", "The three waves' speeds in km/s are 4.33, 2.96 and 2.96 along a. Over all directions they range from 2.06 to 4.97.", "Debye temperature: 283 K, from a mean speed of 2.83 km/s, which is over the single crystal's directions and weights the slowest waves most.", "Cahill's model gives 0.58 W/(m K) at 300 K for the conductivity that its lattice would have as a glass, which is roughly the least that it could have.", "Slack's formula gives 11 W/(m K) at 300 K, for 2 atoms in the primitive cell and a Grüneisen parameter of 1.69, which is only guessed from Poisson's ratio, 0.29. No scattering of phonons was calculated."]}, "run_times": {"this_calculation": ["The learned potential PET-OMat, finite-difference Hessian to precondition DFT's relaxation, 2 runs (2 atoms): 11 s each on 4 vCPUs (AMD EPYC).", "VASP, optB88-vdW relaxation in a fixed cell for the elastic constants, 2 runs (2 atoms, 20×20×20 k-mesh, 2 steps): 2.4 to 7.1 min each on 16 vCPUs (AMD EPYC).", "Together these used 2.5 vCPU-hours."]}}